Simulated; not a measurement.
{"formula": "C14H12N2NiO4", "space_group": "P2_1/c", "property": "effective masses", "method": {"name": "r²SCAN+rVV10 without spin–orbit coupling or phonons, as the bare bands' conductivity masses, averaged over each edge's carriers at 300 K", "program": "The DFT code and BoltzTraP2 26.3.1"}, "notes": ["A carrier's mass is the harmonic mean over directions.", "The distance to the next band is the least at one k-point, among the states within 0.1 eV of the edge.", "A density-of-states mass gives the effective density of states at 300 K, and can lie under the conductivity mass where a band isn't parabolic.", "Values are capped at 50 mₑ. A heavier mass is only rough, and the interpolation's noise can make it far too light.", "Coordinates of k are in the reciprocal axes of the conventional cell."], "caution": "Some of these results are doubtful; see the notes after them.", "structure": {"cell": {"a": 4.804, "b": 7.309, "c": 17.265, "beta": 88.77}, "sites": [["N", "4e", 0.144, 0.1782, 0.0641], ["H", "4e", 0.0136, 0.1607, 0.7517], ["H", "4e", 0.0972, 0.6619, 0.9832], ["H", "4e", 0.1019, 0.0559, 0.3274], ["H", "4e", 0.2883, 0.6187, 0.2785], ["H", "4e", 0.389, 0.2161, 0.6476], ["H", "4e", 0.4643, 0.0517, 0.4265], ["Ni", "2a", 0, 0, 0], ["C", "4e", 0.1732, 0.1626, 0.7949], ["C", "4e", 0.2242, 0.1779, 0.3371], ["C", "4e", 0.324, 0.0068, 0.8104], ["C", "4e", 0.3341, 0.1617, 0.1155], ["C", "4e", 0.4203, 0.668, 0.59], ["C", "4e", 0.425, 0.1743, 0.3931], ["C", "4e", 0.4737, 0.5054, 0.6319], ["O", "4e", 0.0403, 0.1462, 0.5585], ["O", "4e", 0.2366, 0.676, 0.5348]], "relaxed_in": "r²SCAN+rVV10", "starting_structure": "a measured one from the Crystallography Open Database"}, "values": {"electron_mass_mₑ": "over 50", "electron_masses_by_direction_mₑ": {"along b": 34, "along a": "over 50", "normal to the ab plane": "over 50"}, "electron_density_of_states_mass_mₑ": 25, "effective_density_of_conduction_states_at_300_K_per_cm3": 3.1e+21, "conduction_bottom_at": "Γ", "distance_to_the_next_conduction_band_eV": 0.0, "hole_mass_mₑ": 4.4, "hole_masses_by_direction_mₑ": {"along a": 1.5, "along b": "over 50", "normal to the ab plane": "over 50"}, "hole_density_of_states_mass_mₑ": 8.6, "effective_density_of_valence_states_at_300_K_per_cm3": 6.3e+20, "valence_top_at": "zone-boundary point k = (0.5, 0.5, 0.5)", "distance_to_the_next_valence_band_eV": 0.0}, "ground_state": {"method": "r²SCAN+rVV10", "program": "dft", "energy_above_hull_meV_per_atom": 288, "magnetic_order": "none"}, "notes_on_the_results": {"notes": ["Electrons, whose edge lies at Γ: 33.5 mₑ along b, 85 along a and 830 normal to the ab plane, with a harmonic mean of 70. Their density-of-states mass, with all bands and valleys, is 24.7 mₑ. At the edge's own wavevector, the next band lies 0.01 eV higher. Among the states within 0.1 eV of the edge, that vertical distance falls to zero.", "Holes, whose edge lies at the zone-boundary point k = (0.5, 0.5, 0.5): 1.51 mₑ along a, 98 along b and 360 normal to the ab plane, with a harmonic mean of 4.43. Their density-of-states mass, with all bands and valleys, is 8.61 mₑ. Two bands meet at the edge, to within 5 meV.", "HSE06 puts the conduction bottom at zone-boundary point k = (0.5, 0.5, 0), so the electrons' masses may differ from these.", "HSE06 puts the valence top at zone-boundary point k = (0.5, 0.5, 0), so the holes' masses may differ from these.", "The gap of these bands, 1.79 eV, is well under HSE06's with spin–orbit coupling, 3.22, so their edges may be other states than the real ones, or have other shapes.", "The remaining notes are on the crystal's structure and ground state.", "Its volume ends 7% smaller than in the measured structure from which it began. The calculation leaves out thermal and zero-point expansion.", "In our tests on crystals of molecules, so narrow a gap in r²SCAN+rVV10 was typically 40 to 50% narrower than HSE06's."], "on_the_method": {"known_error": "We have no test on crystals of molecules or on bands as narrow as its electrons' and holes', whose masses depend strongly on the functional, and whose real carriers often hop as small polarons."}}, "run_times": {"this_property": ["r²SCAN+rVV10 single point with band energies, 6 runs (66 atoms, 16 k-points): from 7 s (bands at 2 k-points) to 51 s (bands at 320 k-points) on 16 vCPUs, summing to 2.8 min.", "BoltzTraP2, band interpolation and Boltzmann transport (66 atoms, 8 bands, 291 irreducible k-points): 4 s on 4 vCPUs (AMD EPYC).", "Together these used 46 vCPU-minutes."]}}